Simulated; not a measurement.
{"material": "Fm-3m NdS(100) on Pmmn Cu₃Al(001)", "family": "joints between two conductors", "design": {"substrate": "Cu3Al", "film": "NdS", "fit": 1}, "method": "One abrupt interface between two stoichiometric slabs in vacuum, at 0 K, with the film strained to the substrate. Indices are on the axes of each space group's standard setting. Each crystal was relaxed beforehand in r²SCAN+rVV10 in VASP. The learned potential PET-MAD ranked its faces and endings, and with D3 chose the arrangement, and but for magnetic metals and some other magnets set the film's thinning and inner displacements and each slab's far face, which DFT holds as they are. r²SCAN+rVV10 in our DFT code (PAW, 480 eV, dipole correction) relaxed up to 6 Å on each side of the interface, and the same atoms of each slab alone, for up to three pairs of endings. The values are those of the pair with the highest work of separation less the cost of its two cuts, which is the potential's less what the bare slabs gain in DFT.", "check_against_measurements": {"summary": "The works were compared with published values for 30 pairs. The 6 pairs of solid elements, whose values rest on estimated surface energies, were 0.27 J/m² off (root mean square), but the 24 of a metal on a carbide, nitride or boride, mostly measured as liquid drops and then raised by 28% (the median by which the solid metals' calculated surface energies exceed their liquids' measured surface tensions), were 1.3 J/m² too high on average, and their differences hardly beat predicting none (1.15 against 1.26 J/m²). The work functions of 41 faces, nearly all of elements, were 0.31 eV off, and 0.11 eV too low on average. Works between other compounds, and the distance, are unchecked. About a fifth of the library was added after this comparison: most of its magnets, ordered alloys and semimetals, every crystal of over 24 atoms, and those with Pr, Nd or a noble gas.", "properties": {"work of separation": {"bar": "missed, with an error in a change of 1.18 J/m², against a bar of 0.45 and 1.44 for predicting no change", "least_change_taken_as_resolved": "1.45 J/m²"}, "contact potential": {"bar": "missed, with an error in a change of 0.41 eV, against a bar of 0.30 and 0.82 for predicting no change", "least_change_taken_as_resolved": "0.45 eV"}}}, "warnings": ["The 4f electrons of Nd are held in the core, as for a trivalent atom, by pslibrary's PAW files with an added f projector that was set by agreement with VASP.", "Nothing tests how far the two crystals would react in time, or whether this interface could be grown. Other faces, endings or oxygen contents can give very different values."], "substrate": {"formula": "Cu3Al", "space_group": "Pmmn", "lattice_lengths_A": [4.175, 5.096, 4.498], "face": "(001)", "cells_in_the_ending": 1, "outer_planes_before_relaxing": "Cu₂, CuAl at 0.8 Å, CuAl at 2.3 Å", "on_the_relaxed_bare_face": "each element's outermost atom lies at a depth of 0.0 Å for Cu and 0.5 Å for Al", "bare_work_function_eV": 4.82}, "film": {"formula": "NdS", "space_group": "Fm-3m", "lattice_lengths_A": [5.735, 5.735, 5.735], "face": "(100)", "cells_in_the_ending": 1, "outer_planes_before_relaxing": "NdS, NdS at 2.9 Å", "on_the_relaxed_bare_face": "each element's outermost atom lies at a depth of 0.0 Å for S and 0.3 Å for Nd", "note": "The lattice lengths are the unstrained crystal's, and the bare levels the strained film's.", "bare_work_function_eV": 2.36}, "fit": "5 cells of NdS(100) on 4 of Cu₃Al(001), with [011] along [100], in 85.1 Å² and 146 atoms; the film is strained by +2.9% and +0.5% in the plane and −0.3% along its normal", "values": {"work_of_separation_J_per_m2": 1.89, "shortest_distance_across_A": 2.37, "contact_potential_eV": -2.46}, "standard_errors": {}, "definitions": {"work_of_separation_J_per_m2": "The energy to part the interface into two relaxed slabs, with the film still strained.", "shortest_distance_across_A": "The shortest distance between an atom of the substrate and one of the film.", "contact_potential_eV": "The film's work function less the substrate's, on the bare faces that join."}, "search": ["the learned potential PET-MAD, with D3's dispersion, relaxed 32 placings of 2 pairs of endings, and has a work of separation of 2.09 J/m² for this one", "Cu₃Al ends, before relaxing and in one cell of its face, in Cu₂, CuAl at 0.8 Å, CuAl at 2.3 Å", "NdS ends, before relaxing and in one cell of its face, in NdS, NdS at 2.9 Å", "the potential has no spin, and was given La in place of Nd"], "other_endings": ["in the same DFT with Cu₃Al ending in CuAl, Cu₂ at 0.8 Å, Cu₂ at 2.2 Å, which ranks 0.11 J/m² behind: contact potential −2.18 eV and work of separation 1.80 J/m², with a bare work function of 4.54 eV for Cu₃Al and S–Cu nearest across (its joined cell's furthest atom, of Nd, moved 0.43 Å)"], "bonding": "shortest distance across 2.37 Å (S–Cu, the film's atom first); contacts within 1.17 times their covalent radii and 0.7 Å of both atoms' shortest: S–Cu 5.9 per nm² at 2.37–2.73 Å, Nd–Cu 14.1 per nm² at 2.97–3.20 Å, Nd–Al 5.9 per nm² at 3.10–3.67 Å", "structure": {"cell_A": [[4.175, 0.0, 0.0], [0.0, 20.384, 0.0], [0.0, 0.0, 40.32]], "symbols": "Cu Cu Cu Al Al Cu Cu Cu Cu Cu Cu Al Al Cu Cu Cu Cu Cu Cu Al Al Cu Cu Cu Cu Cu Cu Al Al Cu Cu Cu Cu Cu Cu Al Al Cu Cu Cu Cu Cu Cu Al Al Cu Cu Cu Cu Cu Cu Al Al Cu Cu Cu Cu Cu Cu Al Al Cu Cu Cu Cu Cu Cu Al Al Cu Cu Cu Cu Cu Cu Al Al Cu Cu Cu Cu Cu Cu Al Al Cu Cu Cu Cu Cu Cu Al Al Cu Cu Cu Nd S Nd S Nd S Nd S Nd S Nd S Nd S Nd S Nd S Nd S Nd S Nd S Nd S Nd S Nd S Nd S Nd S Nd S Nd S Nd S Nd S Nd S Nd S Nd S Nd S", "substrate_atoms": 96, "positions_from_the_learned_potential_A": [[2.09, 1.26, 7.12], [2.09, 3.83, 7.12], [4.18, 20.38, 7.72], [4.17, 2.55, 7.64], [2.09, 20.38, 9.27], [2.09, 2.55, 9.28], [4.18, 1.28, 9.97], [4.17, 3.81, 9.97], [2.09, 1.28, 11.45], [2.09, 3.82, 11.45], [0.0, 0.0, 12.18], [0.0, 2.55, 12.19], [2.09, 0.0, 13.65], [2.09, 2.55, 13.66], [4.17, 1.27, 14.4], [0.0, 3.82, 14.4], [2.09, 1.27, 15.87], [2.09, 3.82, 15.88], [4.17, 0.0, 16.63], [4.17, 2.51, 16.62], [2.08, 20.38, 18.09], [2.08, 2.54, 18.17], [4.17, 1.3, 18.96], [4.17, 3.86, 18.67], [2.09, 6.36, 7.12], [2.09, 8.93, 7.12], [4.18, 5.09, 7.72], [4.17, 7.64, 7.64], [2.09, 5.1, 9.27], [2.09, 7.64, 9.28], [4.18, 6.38, 9.97], [4.17, 8.91, 9.97], [2.09, 6.37, 11.45], [2.09, 8.92, 11.45], [0.0, 5.1, 12.18], [0.0, 7.64, 12.19], [2.09, 5.1, 13.65], [2.09, 7.64, 13.66], [0.0, 6.38, 14.38], [0.0, 8.92, 14.4], [2.09, 6.39, 15.84], [2.09, 8.91, 15.87], [4.17, 5.12, 16.54], [4.17, 7.62, 16.64], [2.09, 5.16, 18.05], [2.08, 7.65, 18.12], [4.17, 6.37, 19.0], [4.17, 8.92, 18.77], [2.09, 11.46, 7.12], [2.09, 14.02, 7.12], [4.18, 10.19, 7.72], [4.17, 12.74, 7.64], [2.09, 10.19, 9.27], [2.09, 12.74, 9.28], [4.18, 11.47, 9.97], [4.17, 14.01, 9.97], [2.09, 11.47, 11.45], [2.09, 14.01, 11.45], [0.0, 10.19, 12.18], [0.0, 12.74, 12.19], [2.09, 10.19, 13.65], [2.09, 12.74, 13.66], [4.17, 11.47, 14.4], [0.0, 14.01, 14.38], [2.08, 11.47, 15.87], [2.09, 13.99, 15.85], [4.17, 10.19, 16.58], [4.17, 12.76, 16.65], [2.09, 10.19, 18.11], [2.09, 12.73, 18.13], [4.17, 11.46, 18.79], [4.17, 14.02, 18.99], [2.09, 16.55, 7.12], [2.09, 19.12, 7.12], [4.18, 15.29, 7.72], [4.17, 17.84, 7.64], [2.09, 15.29, 9.27], [2.09, 17.84, 9.28], [4.18, 16.57, 9.97], [4.17, 19.1, 9.97], [2.09, 16.56, 11.45], [2.09, 19.11, 11.45], [0.0, 15.29, 12.18], [0.0, 17.84, 12.19], [2.09, 15.29, 13.65], [2.09, 17.84, 13.66], [4.17, 16.57, 14.4], [4.17, 19.12, 14.4], [2.08, 16.57, 15.89], [2.09, 19.11, 15.87], [4.17, 15.26, 16.54], [4.17, 17.87, 16.63], [2.08, 15.22, 18.06], [2.08, 17.84, 18.17], [4.17, 16.52, 18.66], [4.17, 19.08, 18.98], [2.1, 16.34, 32.95], [0.01, 14.31, 33.2], [0.01, 14.3, 30.15], [2.1, 16.34, 30.13], [2.1, 16.34, 27.21], [0.01, 14.3, 27.21], [0.01, 14.31, 24.29], [2.1, 12.26, 24.2], [2.09, 16.39, 21.0], [4.17, 14.32, 21.44], [2.1, 12.27, 32.95], [0.01, 10.23, 33.2], [0.01, 10.23, 30.15], [2.1, 12.27, 30.13], [2.1, 12.26, 27.21], [0.01, 10.22, 27.21], [0.01, 10.22, 24.26], [2.1, 8.18, 24.2], [2.09, 12.29, 21.08], [0.0, 10.23, 21.36], [2.1, 8.19, 32.95], [0.01, 6.15, 33.2], [0.01, 6.15, 30.15], [2.1, 8.19, 30.13], [2.1, 8.18, 27.21], [0.01, 6.15, 27.21], [0.01, 6.14, 24.29], [2.09, 4.11, 24.19], [2.09, 8.17, 21.07], [4.17, 6.12, 21.44], [2.1, 4.11, 32.95], [0.01, 2.08, 33.2], [0.01, 2.07, 30.15], [2.1, 4.11, 30.13], [2.1, 4.11, 27.21], [0.01, 2.07, 27.21], [0.01, 2.07, 24.3], [2.09, 0.03, 24.24], [2.08, 4.05, 21.01], [4.17, 2.03, 21.42], [2.1, 0.04, 32.95], [0.01, 18.38, 33.2], [0.01, 18.38, 30.15], [2.1, 0.04, 30.13], [2.1, 0.03, 27.21], [0.01, 18.38, 27.21], [0.01, 18.38, 24.3], [2.1, 16.34, 24.19], [2.09, 0.03, 21.18], [4.17, 18.42, 21.43]], "relaxed_positions_A": [[2.09, 1.26, 7.12], [2.09, 3.83, 7.12], [4.18, 20.38, 7.72], [4.17, 2.55, 7.64], [2.09, 20.38, 9.27], [2.09, 2.55, 9.28], [4.18, 1.28, 9.97], [4.17, 3.81, 9.97], [2.09, 1.28, 11.45], [2.09, 3.82, 11.45], [0.0, 0.0, 12.18], [0.0, 2.55, 12.19], [2.09, 0.0, 13.65], [2.09, 2.55, 13.66], [4.18, 1.27, 14.42], [0.0, 3.81, 14.42], [2.09, 1.28, 15.88], [2.09, 3.81, 15.9], [4.17, 0.0, 16.65], [4.18, 2.51, 16.68], [2.09, 20.38, 18.1], [2.09, 2.55, 18.21], [4.18, 1.29, 19.01], [4.18, 3.86, 18.71], [2.09, 6.36, 7.12], [2.09, 8.93, 7.12], [4.18, 5.09, 7.72], [4.17, 7.64, 7.64], [2.09, 5.1, 9.27], [2.09, 7.64, 9.28], [4.18, 6.38, 9.97], [4.17, 8.91, 9.97], [2.09, 6.37, 11.45], [2.09, 8.92, 11.45], [0.0, 5.1, 12.18], [0.0, 7.64, 12.19], [2.09, 5.1, 13.65], [2.09, 7.64, 13.66], [0.0, 6.38, 14.41], [0.0, 8.92, 14.43], [2.09, 6.4, 15.86], [2.09, 8.91, 15.89], [4.18, 5.12, 16.58], [4.18, 7.63, 16.69], [2.09, 5.15, 18.08], [2.09, 7.66, 18.17], [4.18, 6.37, 19.05], [4.18, 8.92, 18.84], [2.09, 11.46, 7.12], [2.09, 14.02, 7.12], [4.18, 10.19, 7.72], [4.17, 12.74, 7.64], [2.09, 10.19, 9.27], [2.09, 12.74, 9.28], [4.18, 11.47, 9.97], [4.17, 14.01, 9.97], [2.09, 11.47, 11.45], [2.09, 14.01, 11.45], [0.0, 10.19, 12.18], [0.0, 12.74, 12.19], [2.09, 10.19, 13.65], [2.09, 12.74, 13.66], [4.18, 11.46, 14.43], [-0.0, 14.01, 14.41], [2.09, 11.48, 15.89], [2.09, 13.99, 15.87], [4.18, 10.19, 16.64], [4.18, 12.76, 16.69], [2.09, 10.19, 18.13], [2.09, 12.73, 18.17], [4.18, 11.46, 18.86], [4.17, 14.01, 19.05], [2.09, 16.55, 7.12], [2.09, 19.12, 7.12], [4.18, 15.29, 7.72], [4.17, 17.84, 7.64], [2.09, 15.29, 9.27], [2.09, 17.84, 9.28], [4.18, 16.57, 9.97], [4.17, 19.1, 9.97], [2.09, 16.56, 11.45], [2.09, 19.11, 11.45], [0.0, 15.29, 12.18], [0.0, 17.84, 12.19], [2.09, 15.29, 13.65], [2.09, 17.84, 13.66], [4.18, 16.57, 14.43], [4.18, 19.11, 14.42], [2.09, 16.57, 15.9], [2.09, 19.11, 15.88], [4.17, 15.26, 16.59], [4.18, 17.88, 16.67], [2.09, 15.23, 18.08], [2.09, 17.84, 18.2], [4.18, 16.53, 18.71], [4.17, 19.09, 19.03], [2.09, 16.34, 32.76], [0.0, 14.31, 33.01], [0.0, 14.3, 29.97], [2.09, 16.34, 29.95], [2.09, 16.34, 27.02], [0.0, 14.3, 27.02], [0.0, 14.29, 24.2], [2.09, 12.26, 24.11], [2.09, 16.39, 21.03], [4.18, 14.33, 21.4], [2.09, 12.27, 32.76], [0.0, 10.23, 33.01], [0.0, 10.23, 29.97], [2.09, 12.27, 29.95], [2.09, 12.26, 27.02], [0.0, 10.22, 27.02], [0.0, 10.22, 24.17], [2.09, 8.18, 24.11], [2.09, 12.32, 21.12], [0.0, 10.22, 21.29], [2.09, 8.19, 32.76], [0.0, 6.15, 33.01], [0.0, 6.15, 29.97], [2.09, 8.19, 29.95], [2.09, 8.18, 27.02], [0.0, 6.15, 27.02], [0.0, 6.15, 24.2], [2.09, 4.1, 24.1], [2.09, 8.12, 21.11], [4.18, 6.11, 21.41], [2.09, 4.11, 32.76], [0.0, 2.08, 33.01], [0.0, 2.07, 29.97], [2.09, 4.11, 29.95], [2.09, 4.11, 27.02], [0.0, 2.07, 27.02], [0.0, 2.06, 24.21], [2.09, 0.03, 24.14], [2.09, 4.05, 21.04], [4.18, 2.03, 21.4], [2.09, 0.04, 32.76], [0.0, 18.38, 33.01], [0.0, 18.38, 29.97], [2.09, 0.04, 29.95], [2.09, 0.03, 27.02], [0.0, 18.38, 27.02], [0.0, 18.38, 24.21], [2.09, 16.34, 24.1], [2.09, 0.03, 21.2], [4.18, 18.41, 21.4]], "largest_force_eV_per_A": 0.034}, "run_times": ["structure search with the learned potential PET-MAD and D3 (146 atoms): 224 s on 16 vCPUs (AMD EPYC).", "r²SCAN+rVV10 relaxation of a slab in our DFT code, 5 runs (50 to 146 atoms): 44 to 553 s each on 16 vCPUs (AMD EPYC, Intel Xeon).", "r²SCAN+rVV10 single point of a slab in our DFT code, 5 runs (50 to 146 atoms): 96 to 474 s each on 16 vCPUs (AMD EPYC, Intel Xeon)."]}